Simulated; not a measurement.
{"formula": "Ni0.5Co1.5GeO4", "space_group": "Fd-3m", "property": "random alloy", "of": {"alloy": "(Ni1-xCox)2GeO4", "x": 0.75}, "method": {"name": "r²SCAN+U (U = 2.3 eV on Co and 2.4 eV on Ni) on a special quasirandom cell of 56 atoms, at 0 K and without the entropy of mixing; the gap is HSE06's without spin–orbit coupling, from that cell's highest filled level to its lowest empty one", "program": "The DFT code, and icet 4.0 for the arrangement", "known_error": "In our tests on 44 magnetic insulators of 3d metals, HSE06 missed the measured gap, mostly an edge of absorption, by 0.7 eV on average, and was usually too wide."}, "notes": ["The gap is that of one small arrangement, whose outermost levels may lie on a few atoms, so it can differ in a larger cell.", "r²SCAN+U can choose the wrong magnetic order for an end member, or give one to a crystal that really has none.", "The cell holds only 4 Ni atoms, so it is a rough stand-in for a random alloy.", "The distances are means over each shared site's 6 nearest atoms.", "The formation energy is relative to Co's fitted energy, Ni's fitted energy, diamond Ge and O₂'s fitted energy."], "caution": "Some of these results are doubtful; see the notes after them.", "values": {"band_gap_eV": 3.01, "mixing_energy_meV_per_atom": 1.4, "interaction_parameter_eV_per_shared_site": 0.026, "formation_energy_eV_per_atom": -1.585, "net_spin_moment_μB_per_atom": 0.79, "mean_sizes_of_spin_moments_in_atomic_spheres_μB": {"Co": 2.61, "Ni": 1.7, "O": 0.11}, "density_g_per_cm3": 5.88, "volume_Å3_per_atom": 10.25, "volume_above_vegards_law_percent": 0.0, "mean_nearest_neighbour_distances_Å": {"Ni–O": 2.07, "Co–O": 2.09}}, "structure": {"origin_choice": 2, "cell": {"a": 8.312}, "sites": [[{"Ni": 0.25, "Co": 0.75}, "16c", 0, 0, 0], ["Ge", "8b", 0.375, 0.375, 0.375], ["O", "32e", 0.2514, 0.2514, 0.2514]], "relaxed_in": "r²SCAN+U", "starting_structure": "one between the relaxed Ni2GeO4 and Co2GeO4, both begun in the structure of Ni2GeO4, which is a calculated one from the Materials Project"}, "ground_state": {"method": "r²SCAN+U", "program": "dft", "energy_above_hull_meV_per_atom": 10}, "notes_on_the_results": {"notes": ["Those differ slightly, which adds to the error of any difference between the runs, and can by itself fail a check.", "Among measured and predicted phases the hull is of Co2GeO4 (Fd-3m) and NiCoGeO4 (P4_122), and lies 9 meV per atom below the end members in this structure, from which the mixing energy is taken.", "The cell's spins were started in the ferromagnetic order that was found for Co2GeO4, with its ions' orbitals filled as in the end members. Another cell, which was started in Ni2GeO4's order, gave a mixing energy of 1.5 meV per atom, at x = 0.75. No other start was tried, so a lower state may exist, and a real alloy's spins may be disordered. The mixing energy is taken from each end member's own lowest state, which for Ni2GeO4 is antiferromagnetic.", "The structure is the supercell's average, in Ni2GeO4's symmetry, and the atoms lie up to 0.03 Å from its sites. A learned potential took the relaxation's first steps, and DFT finished it."]}, "run_times": {"this_property": ["r²SCAN+U single point, 10 runs: from 4 s (14 atoms, 4×4×4 k-mesh, spin-polarised) to 78 s (28 atoms, 216 k-points, spin-polarised) on 4 vCPUs, summing to 3.8 min.", "r²SCAN+U relaxation (14 atoms, 4×4×4 k-mesh, spin-polarised, 5 steps): 8 s on 4 vCPUs (Intel Xeon 6975P-C).", "r²SCAN+U single point with band energies (28 atoms, 216 k-points, bands at 64 k-points, spin-polarised): 4 s on one H100 GPU.", "r²SCAN+U single point with band energies (28 atoms, 216 k-points, bands at 6 k-points, spin-polarised): 54 s on 4 vCPUs (AMD EPYC 9R45).", "The learned potential PET-OMat, first guess at the structure, which DFT may not use (14 atoms): 10 s on 4 vCPUs (AMD EPYC).", "r²SCAN+U single point (14 atoms, 4×4×4 k-mesh, spin-polarised): 12 s on 4 vCPUs (AMD EPYC).", "r²SCAN+U search for the lowest filling of the orbitals, 3 runs (14 atoms, 16 k-points, spin-polarised, light settings): 19 s to 6.0 min each on 4 vCPUs (AMD EPYC), summing to 7.7 min.", "r²SCAN+U single point, 16 runs (14 atoms): from 10 s to 27 s (both of those: 4×4×4 k-mesh, spin-polarised) on 4 vCPUs (AMD EPYC), summing to 4.6 min.", "r²SCAN+U single point, 9 runs (spin-polarised): from 13 s (28 atoms, 32 k-points, light settings) to 5.7 min (56 atoms, 96 k-points) on 16 vCPUs (AMD EPYC), summing to 13 min.", "r²SCAN+U relaxation (14 atoms, 4×4×4 k-mesh, spin-polarised, 6 steps): 30 s on 4 vCPUs (AMD EPYC).", "r²SCAN+U relaxation, 7 runs (spin-polarised): from 11 s (14 atoms, 4×4×4 k-mesh, 4 steps) to 2.5 min (56 atoms, 3×3×3 k-mesh, 4 steps) on 16 vCPUs (AMD EPYC), summing to 7.2 min.", "r²SCAN+U single point with band energies, 4 runs (spin-polarised): from 14 s (14 atoms, 300 k-points, bands at 5 k-points) to 8.2 min (56 atoms, 96 k-points, bands at 96 k-points) on 16 vCPUs (AMD EPYC), summing to 14 min.", "The learned potential PET-OMat, relaxations of the shaken end members, with the choice of their supercell, 2 runs (56 atoms): 39 to 45 s each on 4 vCPUs (AMD EPYC).", "icet and the learned potential PET-OMat, search for a special quasirandom structure, and its relaxation to start DFT from, 2 runs (56 atoms): 65 to 69 s each on 4 vCPUs (AMD EPYC).", "HSE06 single point (56 atoms, 12 k-points, spin-polarised): 7.8 min on 16 vCPUs (AMD EPYC).", "Together these used 13 vCPU-hours and 4 s of an H100.", "Its runs, timed or not, include those on its pure end members."]}}